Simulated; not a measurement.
{"material": "amorphous Tb₀.₇B₀.₃O₁.₅ on GaN", "family": "amorphous insulators on GaN and silicon carbide", "design": {"channel": "GaN", "host": "Tb", "guest": "B", "share": 0.3, "nitrogen": 0}, "what": "one cell of amorphous Tb₀.₇B₀.₃O₁.₅", "formula": "Tb28B12O60", "method": "Quenched from the melt with the learned potential PET-MAD, which also gave the vibrations, and relaxed with its cell in r²SCAN (our DFT code). The gap with vibrations is from one snapshot, so its difference from the gap at rest is noisy. A gap is at Γ. It passes over one filled level for every 20 anions, and up to as many empty ones that are spread over fewer than ten atoms. The optical permittivity is from r²SCAN in VASP.", "check_against_measurements": {"summary": "Barriers for holes were compared with 18 photoemission values from three groups, mostly of simple oxides on GaN. A change of insulator within one group's values was 0.63 eV off, against 1.03 eV for predicting no change, but among the metal oxides alone it was hardly better than predicting no change. Barriers for electrons failed the same check (1.6 eV off, no better than no change), and oxynitrides, the interface's own dipole and the other properties are unchecked.", "properties": {"barrier for holes": {"bar": "missed, with an error in a change of 0.63 eV, where 0.5 was allowed and predicting no change gives 1.03", "least_change_taken_as_resolved": "0.65 eV"}}, "failed": {"barrier for electrons": "an error in a change of 1.63 eV, against a bar of 0.50 and 1.60 for predicting no change"}}, "known_limit": "Against 12 measured cases on GaN and SiC, ten of this method's conduction edges were within about 0.8 eV, as often high as low. MgO's was about 3 eV too low, and that of an oxide of Al and Ti 1.5 eV too high. So a change in the barrier for electrons between insulators was no better than predicting none. Where our DFT code holds a lanthanide's 4f shell in the core, it uses pslibrary's PAW files with an added f projector. That projector was set by agreement with VASP, so a repeat in VASP isn't wholly independent.", "caveats": ["The learned potential treated Tb as Y. DFT has Tb with its 4f shell in the core, so the edges leave out any 4f levels.", "By our own rule, a cell is partly crystallised if its cations' strongest Bragg peak is over half a perfect crystal's. Glassy ones have 0.15 to 0.4 of it, and some lie between.", "The hybrid's gaps of these glasses can miss those of real films by about 2 eV either way. Silica's is 9.9 eV against a measured 8.9 (Afanas'ev and Stesmans, 2000), and MgO's barriers on GaN are 2.3 eV for holes and 0.1 for electrons, against a measured 1.2 and 2.8 (Supardan and colleagues, 2019)."], "quench_ps": 14.1, "partly_crystallised": false, "density_g_cm3": 6.8, "optical_permittivity_zz": 3.467, "gap_ev": {"r2scan": 4.47, "hse06": 5.526, "dielectric_dependent_pbe0": 6.631, "dielectric_dependent_pbe0_with_vibrations": 6.321}, "cations": {"B": {"anions_around": 3.0, "median_bond_angstrom": 1.377}, "Tb": {"anions_around": 6.857, "median_bond_angstrom": 2.33}}, "largest_force_left_ev_angstrom": 0.063, "structure_from_learned_potential": {"lattice_angstrom": [[11.05, 0.0, 0.0], [0.0, 11.05, 0.0], [0.0, 0.0, 11.05]], "sites_fractional": [["O", 0.3587, 0.6017, 0.3409], ["B", 0.9748, 0.6481, 0.0502], ["Tb", 0.3493, 0.3338, 0.8762], ["O", 0.7368, 0.6954, 0.826], ["B", 0.1876, 0.3329, 0.0521], ["O", 0.6173, 0.2462, 0.0257], ["Tb", 0.7712, 0.1634, 0.8171], ["B", 0.2292, 0.233, 0.3078], ["O", 0.8858, 0.7192, 0.1096], ["Tb", 0.9205, 0.6378, 0.7584], ["Tb", 0.9784, 0.3311, 0.9388], ["O", 0.723, 0.814, 0.527], ["O", 0.2141, 0.3747, 0.7477], ["O", 0.2776, 0.7113, 0.5116], ["O", 0.9752, 0.1795, 0.8026], ["Tb", 0.4765, 0.7393, 0.2124], ["O", 0.9181, 0.086, 0.2916], ["O", 0.6662, 0.0273, 0.1424], ["Tb", 0.437, 0.402, 0.4083], ["O", 0.5463, 0.4078, 0.2403], ["O", 0.3391, 0.6674, 0.0847], ["Tb", 0.6056, 0.1636, 0.5531], ["O", 0.7898, 0.5079, 0.6594], ["O", 0.221, 0.12, 0.6507], ["O", 0.6289, 0.6051, 0.1997], ["O", 0.9843, 0.8636, 0.398], ["O", 0.0363, 0.0479, 0.5719], ["O", 0.17, 0.251, 0.9644], ["O", 0.5719, 0.7837, 0.0243], ["Tb", 0.9568, 0.2792, 0.2541], ["Tb", 0.2271, 0.526, 0.1931], ["Tb", 0.7251, 0.6529, 0.0152], ["O", 0.1936, 0.7384, 0.3138], ["O", 0.2197, 0.9795, 0.4812], ["O", 0.4812, 0.8307, 0.3833], ["O", 0.2804, 0.3452, 0.2981], ["Tb", 0.6403, 0.2056, 0.2453], ["O", 0.294, 0.3979, 0.0553], ["Tb", 0.9862, 0.7035, 0.288], ["Tb", 0.5093, 0.9788, 0.0292], ["O", 0.7795, 0.3434, 0.2887], ["O", 0.9606, 0.4191, 0.7473], ["O", 0.0641, 0.5181, 0.3373], ["Tb", 0.0924, 0.8081, 0.5533], ["B", 0.6098, 0.486, 0.1736], ["O", 0.0955, 0.8147, 0.8979], ["Tb", 0.7082, 0.8732, 0.7398], ["Tb", 0.7722, 0.4536, 0.4484], ["B", 0.7366, 0.7006, 0.4779], ["O", 0.3502, 0.8866, 0.9219], ["Tb", 0.369, 0.976, 0.7349], ["Tb", 0.8406, 0.9887, 0.476], ["O", 0.832, 0.6555, 0.411], ["Tb", 0.4057, 0.0147, 0.3787], ["O", 0.9374, 0.5753, 0.9578], ["O", 0.4612, 0.502, 0.8403], ["Tb", 0.8642, 0.015, 0.1023], ["Tb", 0.2423, 0.5448, 0.6548], ["O", 0.19, 0.8762, 0.7198], ["O", 0.5899, 0.0425, 0.8341], ["O", 0.4868, 0.1997, 0.3821], ["O", 0.5028, 0.8034, 0.727], ["Tb", 0.099, 0.0154, 0.3098], ["B", 0.6802, 0.345, 0.9961], ["O", 0.2481, 0.6847, 0.8085], ["O", 0.4074, 0.1384, 0.8701], ["B", 0.0676, 0.4465, 0.4405], ["O", 0.8358, 0.9802, 0.8961], ["Tb", 0.5877, 0.4599, 0.692], ["B", 0.1811, 0.7886, 0.8124], ["Tb", 0.006, 0.9798, 0.7919], ["B", 0.2762, 0.6852, 0.3899], ["B", 0.8509, 0.4022, 0.6898], ["Tb", 0.4315, 0.6967, 0.8958], ["O", 0.1672, 0.4272, 0.5111], ["O", 0.4318, 0.5258, 0.5855], ["O", 0.899, 0.2045, 0.0688], ["O", 0.0586, 0.9311, 0.1393], ["B", 0.163, 0.0521, 0.5667], ["O", 0.9223, 0.836, 0.6863], ["O", 0.0848, 0.6491, 0.106], ["Tb", 0.2178, 0.8326, 0.071], ["O", 0.3859, 0.9187, 0.1721], ["O", 0.4692, 0.0216, 0.5747], ["O", 0.7572, 0.0489, 0.649], ["O", 0.0661, 0.636, 0.6293], ["B", 0.5216, 0.1475, 0.8236], ["O", 0.0892, 0.3765, 0.1187], ["O", 0.1164, 0.2189, 0.3629], ["O", 0.9634, 0.3837, 0.4727], ["O", 0.7637, 0.3539, 0.904], ["Tb", 0.4864, 0.7282, 0.5432], ["O", 0.2745, 0.1256, 0.2644], ["O", 0.8038, 0.295, 0.6553], ["Tb", 0.0755, 0.2775, 0.6391], ["O", 0.7014, 0.0951, 0.403], ["O", 0.6044, 0.3646, 0.5184], ["O", 0.5601, 0.2469, 0.7588], ["O", 0.6454, 0.6163, 0.4993], ["O", 0.665, 0.4569, 0.0601]]}, "structure_after_r2scan": {"lattice_angstrom": [[11.135, -0.148, 0.113], [-0.148, 10.775, 0.123], [0.113, 0.123, 11.28]], "sites_fractional": [["O", 0.359, 0.6079, 0.3378], ["B", 0.9749, 0.6458, 0.0521], ["Tb", 0.34, 0.3338, 0.8744], ["O", 0.7275, 0.6757, 0.8223], ["B", 0.1852, 0.3302, 0.0536], ["O", 0.6119, 0.228, 0.0194], ["Tb", 0.77, 0.1607, 0.8133], ["B", 0.2298, 0.2359, 0.3041], ["O", 0.8849, 0.7146, 0.1091], ["Tb", 0.9193, 0.6321, 0.762], ["Tb", 0.9779, 0.3322, 0.9413], ["O", 0.7245, 0.8188, 0.5288], ["O", 0.2035, 0.3762, 0.7517], ["O", 0.2802, 0.7234, 0.503], ["O", 0.9742, 0.1768, 0.8093], ["Tb", 0.4826, 0.7435, 0.2053], ["O", 0.9177, 0.08, 0.2888], ["O", 0.6671, 0.0201, 0.1545], ["Tb", 0.4375, 0.4067, 0.4111], ["O", 0.544, 0.3969, 0.2411], ["O", 0.34, 0.6695, 0.0857], ["Tb", 0.6024, 0.1585, 0.5553], ["O", 0.7946, 0.5061, 0.6544], ["O", 0.2295, 0.1285, 0.6446], ["O", 0.6247, 0.5996, 0.191], ["O", 0.9869, 0.8644, 0.4066], ["O", 0.0406, 0.0541, 0.5804], ["O", 0.1652, 0.2442, 0.9709], ["O", 0.5773, 0.7891, 0.0174], ["Tb", 0.955, 0.2809, 0.2535], ["Tb", 0.2275, 0.5264, 0.1945], ["Tb", 0.7255, 0.6486, 0.0133], ["O", 0.1997, 0.7483, 0.3075], ["O", 0.2166, 0.9875, 0.4795], ["O", 0.4969, 0.8371, 0.3694], ["O", 0.2852, 0.3502, 0.2988], ["Tb", 0.6452, 0.2042, 0.252], ["O", 0.2919, 0.3972, 0.0537], ["Tb", 0.9882, 0.7122, 0.2838], ["Tb", 0.517, 0.9928, 0.0281], ["O", 0.7813, 0.3568, 0.2825], ["O", 0.9563, 0.4185, 0.7511], ["O", 0.0656, 0.5213, 0.3394], ["Tb", 0.0936, 0.8118, 0.5581], ["B", 0.606, 0.4767, 0.17], ["O", 0.0961, 0.8167, 0.9044], ["Tb", 0.7036, 0.8667, 0.7465], ["Tb", 0.7761, 0.4514, 0.4499], ["B", 0.7367, 0.7034, 0.4809], ["O", 0.3528, 0.8884, 0.9227], ["Tb", 0.3706, 0.9738, 0.7376], ["Tb", 0.8457, 0.9932, 0.4831], ["O", 0.8264, 0.6602, 0.408], ["Tb", 0.3996, 0.0114, 0.3741], ["O", 0.9384, 0.5728, 0.9604], ["O", 0.4509, 0.5027, 0.8292], ["Tb", 0.8608, 0.0074, 0.1064], ["Tb", 0.245, 0.5489, 0.6554], ["O", 0.1884, 0.8771, 0.7244], ["O", 0.5851, 0.0413, 0.8278], ["O", 0.4899, 0.193, 0.3873], ["O", 0.5021, 0.7995, 0.7304], ["Tb", 0.0987, 0.0141, 0.308], ["B", 0.6761, 0.333, 0.9939], ["O", 0.2444, 0.6833, 0.8148], ["O", 0.408, 0.1415, 0.8628], ["B", 0.0696, 0.4466, 0.4415], ["O", 0.8275, 0.9711, 0.8982], ["Tb", 0.5855, 0.479, 0.6832], ["B", 0.1793, 0.7881, 0.8185], ["Tb", 0.0041, 0.9751, 0.7984], ["B", 0.2789, 0.6937, 0.3845], ["B", 0.8529, 0.3999, 0.6876], ["Tb", 0.4306, 0.6959, 0.8983], ["O", 0.1676, 0.4306, 0.5111], ["O", 0.4296, 0.5337, 0.5769], ["O", 0.8946, 0.2033, 0.0745], ["O", 0.0512, 0.913, 0.1515], ["B", 0.1671, 0.0601, 0.5666], ["O", 0.9203, 0.8337, 0.6905], ["O", 0.0836, 0.6465, 0.106], ["Tb", 0.2207, 0.8341, 0.0738], ["O", 0.3874, 0.9246, 0.1664], ["O", 0.4696, 0.9946, 0.5669], ["O", 0.7543, 0.0451, 0.6509], ["O", 0.0673, 0.6332, 0.6329], ["B", 0.5227, 0.1516, 0.8177], ["O", 0.0888, 0.3747, 0.1196], ["O", 0.1155, 0.2213, 0.3542], ["O", 0.9657, 0.3785, 0.4739], ["O", 0.7647, 0.3482, 0.9082], ["Tb", 0.4906, 0.7489, 0.5387], ["O", 0.2755, 0.1284, 0.2608], ["O", 0.8144, 0.2883, 0.6507], ["Tb", 0.0688, 0.2771, 0.6425], ["O", 0.7197, 0.1206, 0.4129], ["O", 0.6031, 0.3657, 0.5204], ["O", 0.5675, 0.2513, 0.7529], ["O", 0.645, 0.6175, 0.5107], ["O", 0.656, 0.4455, 0.0571]]}, "run_times": ["r²SCAN and HSE06 on the channel's crystal in our DFT code (4 atoms): 11 s on 16 vCPUs (Intel Xeon).", "melt, quench and vibrations of the glass with PET-MAD, 6 runs (100 atoms): 920 to 1,463 s each on 4 vCPUs (AMD EPYC, Intel Xeon).", "r²SCAN relaxation of the glass in our DFT code, 6 runs (100 atoms): 214 to 857 s each on 16 vCPUs (Intel Xeon).", "levels of the glass in our DFT code, once with HSE06 and twice with dielectric-dependent PBE0, 6 runs (100 atoms): 254 to 576 s each on 16 vCPUs (Intel Xeon).", "melt and quench of the insulator on the channel with PET-MAD, 10 runs (287 atoms): 824 to 1,952 s each on 16 vCPUs (AMD EPYC, Intel Xeon).", "r²SCAN relaxation of the stack in our DFT code, 10 runs (377 atoms): 427 to 1,241 s each on 16 vCPUs (Intel Xeon)."]}